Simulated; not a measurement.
{"formula": "Ag2ZnCl5", "space_group": "C2/c", "property": "plasma frequency and Fermi velocity", "method": {"name": "r²SCAN+rVV10", "program": "The DFT code and BoltzTraP2 26.3.1", "known_error": "In our tests on 28 metals, its plasma frequencies missed the measured ones by 13% in the median and were mostly too high, most of all in the magnets Fe and FeSn, at 1.7 and 2.6 times the measured."}, "notes": ["BoltzTraP2 interpolated the bands from 1144 irreducible k-points. The sums over the Fermi surface are at 300 K, without spin–orbit coupling. The plasma frequency is Drude's, unscreened. All electrons are taken to have one mean free path λ, which isn't calculated. Correlations that make electrons heavier are left out."], "caution": "The crystal's structure or ground state is in some doubt; see the notes after the results.", "structure": {"cell": {"a": 10.579, "b": 8.966, "c": 9.574, "beta": 117.73}, "sites": [["Ag", "4a", 0, 0, 0], ["Ag", "4c", 0.25, 0.25, 0], ["Zn", "4e", 0, 0.3928, 0.25], ["Cl", "4e", 0, 0.9298, 0.25], ["Cl", "8f", -0.0127, 0.2747, 0.0353], ["Cl", "8f", 0.1983, 0.4657, 0.8228]], "relaxed_in": "r²SCAN+rVV10", "starting_structure": "a calculated one from the Alexandria database"}, "values": {"plasma_frequency_eV": 1.1, "rms_fermi_velocity_1e5_m_per_s": 1.47, "resistivity_times_mean_free_path_1e-16_ohm_m2": 76.0, "lowest_plasma_frequency_eV": 0.4, "highest_plasma_frequency_eV": 1.77, "resistivity_times_mean_free_path_along_best_axis_1e-16_ohm_m2": 35.6, "resistivity_times_mean_free_path_along_worst_axis_1e-16_ohm_m2": 244}, "ground_state": {"method": "r²SCAN+rVV10", "program": "dft", "energy_above_hull_meV_per_atom": 77, "magnetic_order": "none"}, "notes_on_the_results": {"notes": ["The plasma frequency is 1.77 eV at 3° from c, 0.57 along b and 0.40 at 3° from the normal to the bc plane, with a root mean square of 1.10. On their own k-mesh, these sums have 0.54 states per eV and atom at the Fermi level.", "The resistivity times λ is 35.6 × 10⁻¹⁶ Ω m² at 3° from c, 138 along b and 244 at 3° from the normal to the bc plane, with a harmonic mean of 76.0.", "The remaining notes are on the crystal's structure and ground state.", "By the formula's charges, there are holes on its Ag or its anions, which r²SCAN+rVV10 may spread too far. So the real crystal may have moments or a gap, as most other salts with such holes do in our calculations."]}, "run_times": {"this_property": ["r²SCAN+rVV10 single point with band energies, 8 runs (16 atoms, 120 k-points): from 13 s (bands at 65 k-points) to 88 s (bands at 320 k-points) on 16 vCPUs (Intel Xeon), summing to 6.5 min.", "BoltzTraP2, band interpolation and Boltzmann transport, 4 runs (16 atoms, 4 bands): from 3 s (65 irreducible k-points) to 7 s (1,144 irreducible k-points) on 4 vCPUs (AMD EPYC), summing to 17 s.", "Together these used 1.8 vCPU-hours."]}}